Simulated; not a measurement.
{"formula": "YInTeO6", "space_group": "P312", "property": "Bader charges", "method": {"name": "r²SCAN, with Bader's analysis of the density", "program": "our DFT code", "known_error": "In our tests on over 100 crystals, our DFT code's and VASP's mean charges of an element differed by 0.01 e in the median, and by about 0.3 e at most, in perchlorates, where our DFT code's match a calculation with all the electrons."}, "notes": ["A Bader charge is not an oxidation state: in a salt it's usually smaller, and in an alloy it also counts how the atoms share the space.", "Our own script averages the atoms' charges, and gives any maximum of the density on a bond between two like atoms of a non-metal or metalloid to those atoms.", "The values leave out spin–orbit coupling.", "The remaining notes are on the crystal's structure and ground state.", "The gap in r²SCAN is typically 20 to 30% too narrow, by our tests."], "structure": {"cell": {"a": 5.337, "c": 4.815}, "sites": [["Y", "1a", 0, 0, 0], ["In", "1d", "1/3", "2/3", 0.5], ["Te", "1f", "2/3", "1/3", 0.5], ["O", "6l", 0.3691, 0.0316, 0.7257]], "relaxed_in": "r²SCAN", "starting_structure": "a calculated one from the Alexandria database"}, "values": {"mean_charges_e": {"Y": 2.35, "In": 1.99, "Te": 3.44, "O": -1.3}, "mean_basin_volumes_Å3": {"Y": 13.1, "In": 11.6, "Te": 8.4, "O": 14.3}}, "ground_state": {"method": "r²SCAN", "program": "our DFT code", "energy_above_hull_meV_per_atom": 41, "magnetic_order": "none"}, "run_times": {"this_property": ["Our DFT code, r²SCAN single point with Bader charges (9 atoms, 392 k-points): 14 s on 4 vCPUs (AMD EPYC)."]}}